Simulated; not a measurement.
{"formula": "Ba2InTiS5", "space_group": "Cmc2_1", "property": "effective masses", "method": {"name": "r²SCAN+rVV10 without spin–orbit coupling or phonons, as the bare bands' conductivity masses, averaged over each edge's carriers at 300 K", "program": "The DFT code and BoltzTraP2 26.3.1"}, "notes": ["A carrier's mass is the harmonic mean over directions.", "The distance to the next band is the least at one k-point, among the states within 0.1 eV of the edge.", "Spin–orbit coupling on its heavy atoms can change the masses markedly.", "The moments are held in their order, which a real crystal may have lost at 300 K. Another order, even of nearly the same energy, can halve or double a heavy mass.", "Values are capped at 50 mₑ. A heavier mass is only rough, and the interpolation's noise can make it far too light.", "Coordinates of k are in the reciprocal axes of the conventional cell.", "The remaining notes are on the crystal's structure and ground state.", "Without a U, the gap in r²SCAN+rVV10 of a compound with moments on an open d shell can be several times too narrow.", "r²SCAN+rVV10 can choose the wrong magnetic order, or give one to a crystal that really has none."], "caution": "Some of these results are doubtful; see the notes after them.", "values": {"electron_mass_mₑ": 27, "electron_masses_by_direction_mₑ": {"along a": 12, "along b": "over 50", "along c": "over 50"}, "electron_density_of_states_mass_mₑ": 12, "effective_density_of_conduction_states_at_300_K_per_cm3": 1e+21, "conduction_bottom_at": "zone-boundary point k = (0.5, 0.5, 0.5)", "distance_to_the_next_conduction_band_of_its_spin_eV": 0.02, "hole_mass_mₑ": 7.0, "hole_masses_by_direction_mₑ": {"along a": 2.3, "along b": "over 50", "along c": "over 50"}, "hole_density_of_states_mass_mₑ": 12, "effective_density_of_valence_states_at_300_K_per_cm3": 1e+21, "valence_top_at": "near k = (0.3, 1, 0.5)", "distance_to_the_next_valence_band_of_its_spin_eV": 1.42}, "structure": {"cell": {"a": 4.032, "b": 17.67, "c": 12.64}, "sites": [["Ba", "4a", 0, 0.1189, 0], ["Ba", "4a", 0, 0.1391, 0.3855], ["In", "4a", 0, 0.4459, 0.2423], ["Ti", "4a", 0, 0.2164, 0.6698], ["S", "4a", 0, 0.0561, 0.631], ["S", "4a", 0, 0.2901, 0.0493], ["S", "4a", 0, 0.31, 0.3066], ["S", "4a", 0, 0.3477, 0.6873], ["S", "4a", 0, 0.4948, 0.9129]], "relaxed_in": "r²SCAN+rVV10", "starting_structure": "a calculated one from the Alexandria database"}, "ground_state": {"method": "r²SCAN+rVV10", "program": "dft", "energy_above_hull_meV_per_atom": 50, "magnetic_order": "antiferromagnetic"}, "notes_on_the_results": {"notes": ["Electrons, whose edge lies at the zone-boundary point k = (0.5, 0.5, 0.5): 11.6 mₑ along a, 73 along b and 84 along c, with a harmonic mean of 26.8. Their density-of-states mass, with all bands and valleys, is 11.9 mₑ. At the edge's own wavevector, the next band of its spin lies 0.26 eV higher. Among the states within 0.1 eV of the edge, that vertical distance falls to about 0.02 eV.", "Holes, whose edge lies at a point near k = (0.3, 1, 0.5): 2.34 mₑ along a, 470 along b and 1300 along c, with a harmonic mean of 6.97. Their density-of-states mass, with all bands and valleys, is 11.7 mₑ. At the edge's own wavevector, the next band of its spin lies 1.75 eV lower. Among the states within 0.1 eV of the edge, that vertical distance falls to about 1.42 eV.", "HSE06 puts the conduction bottom at Γ, so the electrons' masses may differ from these.", "HSE06 puts the valence top near k = (0.2, 0.5, 0.5), so the holes' masses may differ from these.", "The gap of these bands, 0.83 eV, is well under HSE06's, 2.26, but HSE06 can overstate the gaps of such compounds, so either may be the nearer."], "on_the_method": {"known_error": "We have no test on magnets or on bands as narrow as its electrons' and holes', whose masses depend strongly on the functional, and whose real carriers often hop as small polarons."}}, "run_times": {"this_property": ["r²SCAN+rVV10 single point with band energies, 7 runs (18 atoms, 120 k-points, spin-polarised): from 32 s (bands at 2 k-points) to 2.3 min (bands at 320 k-points) on 16 vCPUs (AMD EPYC), summing to 8.9 min.", "BoltzTraP2, band interpolation and Boltzmann transport (18 atoms, 8 bands, 307 irreducible k-points): 16 s on 4 vCPUs (AMD EPYC).", "Together these used 2.4 vCPU-hours."]}}